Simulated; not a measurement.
{"formula": "CaBe13", "space_group": "Fm-3c", "property": "relaxed structure and formation energy", "method": {"name": "r²SCAN", "program": "dft", "known_error": "On alloys and other crystals with few anions or none in our tests, it missed measured formation enthalpies by 0.05 eV per atom and volumes by 1.5% on average. Its competing phases and elements may have used one too. Put on one zero, their energies agreed within 0.13 meV per atom in nine of ten, but about one magnetic run in fifty ended in another state."}, "notes": ["A learned potential took the relaxation's first steps, and DFT finished it. No distortion of lower symmetry was looked for, except any that an order of spins or orbitals brings, so the crystal may be unstable against one.", "The hull is built from a list of measured and predicted phases of these elements, in the same method. Most of those were relaxed by a learned potential and then loosely by DFT, which in a few left the potential's cell as it was.", "The states at the Fermi level are averaged over about 0.1 eV.", "A label such as Be1 counts that element's sites, in the structure's order.", "The formation energy is relative to fcc Ca and hcp Be.", "Our list of phases has no other structure of this formula, so none was compared."], "values": {"formation_energy_eV_per_atom": -0.105, "energy_above_hull_meV_per_atom": 0, "cohesive_energy_eV_per_atom": 3.78, "band_gap_eV": 0.0, "states_at_fermi_level_per_eV_per_atom": 0.1, "unenhanced_sommerfeld_coefficient_mJ_per_K2_per_mol_of_atoms": 0.25, "density_g_per_cm3": 1.94, "volume_Å3_per_atom": 9.61, "magnetic_order": "none", "dimensions_of_bonding": 3, "is_polar": false, "nearest_neighbours_Å": {"Be–Be": 2.14, "Ca–Be": 3.02}, "neighbours": {"Ca": "24 Be at 3.02 Å", "Be1": "12 Be at 2.14 Å [icosahedron]", "Be2": "10 Be at 2.14 to 2.29 Å and 2 Ca at 3.02 Å"}, "lowest_mixture_of_other_formulas": [{"formula": "CaBe11", "space_group": "I4_1/amd", "share_of_atoms": 0.857, "formation_energy_eV_per_atom": -0.04, "structure_is_by_analogy": true}, {"formula": "Be", "share_of_atoms": 0.143}], "energy_above_that_mixture_meV_per_atom": -71}, "measured": ["Measured: density 1.904 g/cm³ (X-ray density)."], "structure": {"cell": {"a": 10.247}, "sites": [["Ca", "8a", 0.25, 0.25, 0.25], ["Be", "8b", 0, 0, 0], ["Be", "96i", 0, 0.1119, 0.1766]], "relaxed_in": "r²SCAN", "before_relaxation": {"source": "a calculated one from the Materials Project", "space_group": "Fm-3c", "cell": {"a": 10.265}, "sites": [["Ca", "8a", 0.25, 0.25, 0.25], ["Be", "8b", 0, 0, 0], ["Be", "96i", 0, 0.1122, 0.1763]]}}, "notes_on_the_results": {"notes": ["The relaxed crystal is itself among the listed phases, one from the Materials Project, and the Materials Project or the COD lists a sample in its space group.", "No moments survive from a start with parallel spins."]}, "run_times": {"relaxation_and_ground_state": ["r²SCAN single point, 4 runs (28 atoms): from 8 s (7×7×7 k-mesh) to 14 s (5×5×5 k-mesh, spin-polarised, light settings) on 4 vCPUs (AMD EPYC), summing to 41 s.", "r²SCAN relaxation (28 atoms, 5×5×5 k-mesh, 5 steps): 7 s on 16 vCPUs (AMD EPYC).", "r²SCAN single point with band energies (28 atoms, 6×6×6 k-mesh, bands at 47 k-points): 10 s on 16 vCPUs (AMD EPYC).", "Together these used 7.3 vCPU-minutes."]}}